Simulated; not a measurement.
{"reaction": "P(NMe2)3 + HF → PF(NMe2)2 + HNMe2", "what": "Exchange of NMe2 in tris(dimethylamino)phosphine with HF, in the gas", "ligands": {"NMe2": "dimethylamido"}, "about": "Each species is calculated as one uncharged molecule in vacuum, in its lowest form found, whatever its form in a real solid, liquid or vapour. Molecules are chosen to fill series, and some have never been made.", "series": ["Exchange of NMe2 in M(NMe2)3 with HF, in the gas", "Exchange of X in PX3 with HF, in the gas", "Exchange of NMe2 in P(NMe2)3 with a co-reactant, in the gas"], "method": {"program": "The DFT code, in Gaussian basis sets, with all electrons and scalar relativity (X2C).", "structures": "Shapes, conformers and spins were searched with the learned potential OrbMol-v2. The lowest few of each spin were then relaxed in PBE0-D3(BJ), which also gave the harmonic vibrations. That used x2c-TZVPPall on C and H, and the energies' basis on other atoms.", "energies": "Single points on those structures, each with a search for lower electronic states, in x2c-TZVPPall (quadruple zeta from K on) with added diffuse functions, and with no counterpoise correction. Open shells are unrestricted, and so is a singlet where that lowers it. Each species has the spin that is lowest in ωB97M-V, which is the main method. ωB97M(2) is a double hybrid.", "CCSD(T)": "On restricted Hartree–Fock orbitals, in x2c-TZVPPall, plus MP2's change on going to x2c-QZVPPall with added diffuse functions. Hf to Hg instead have cc-pwCVTZ-PP and cc-pwCVQZ-PP, with core potentials. The valence is correlated, with any shells just under it, and the rest is frozen. It isn't extrapolated to a complete basis.", "thermal_terms": "An ideal gas at 1 bar, of rigid rotors with PBE0-D3(BJ)'s unscaled harmonic vibrations. The entropy of modes under about 100 cm⁻¹ is damped by Grimme's formula. Only one conformer counts, so entropies and free energies of floppy molecules are rough. All the methods share these terms, and the spin–orbit shift.", "charges_and_bond_orders": "Intrinsic charges and spin populations come from the DFT code's own form of intrinsic atomic orbitals, and bond orders are Wiberg–Mayer indices in similar orbitals.", "spin_orbit_coupling": "Only degenerate radicals' first-order lowering is counted, from their PBE0 orbitals, or for a free atom from the DFT code's built-in PBE atom."}, "check_against_measurements": "This reaction counts as unchecked, as the check had too few cases like it. On 30 measured exchange enthalpies (nearly all the mean, per ligand, of replacing all of a centre's halides, methyls or hydrides with HF or water), ωB97M-V is off by a mean of 5 kJ/mol (11%), and passes the marks that were set beforehand.", "check_of_the_search": "Of 139 random reactions that were searched again, with 2.5 times the effort and other random starts, 0 of 263 species and 2 of 32 saddles came out over 4 kJ/mol lower. The largest fall in a barrier was 41 kJ/mol (13%). The reaction enthalpies moved by a mean of 0.1 kJ/mol (0.04%). That leaves out 1 whose repeat hadn't ended.", "products_less_reactants": {"enthalpy_at_298_K_kJ_per_mol": {"ωB97M-V": -52.3, "PBE0-D3(BJ)": -45.2, "r²SCAN-D4": -55.7, "ωB97M(2)": -48.6, "CCSD(T)": -44.7}, "agreement": "The 5 values agree on its sign. They span 11 kJ/mol, or 21% of ωB97M-V's.", "its_parts_kJ_per_mol": {"ωB97M-V electronic energy": -56.5, "spin–orbit shift": 0.0, "PBE0-D3(BJ) zero-point energy": 7.8, "heating to 298 K": -3.6}, "PBE0-D3(BJ)_entropy_at_298_K_J_per_mol_K": 42, "ωB97M-V_Gibbs_energy_at_1_bar_kJ_per_mol": {"298 K": -65, "500 K": -74, "700 K": -82}, "D3(BJ)_dispersion's_part_of_PBE0's_value_kJ_per_mol": 16.6}, "barrier": {"path": "One step, in the reactant's spin, in which one molecule of the co-reactant binds to the centre, and passes a hydrogen to the leaving ligand's donor atom. No other mechanism was searched, and one may be faster. Any complex of the two reactants isn't calculated here. Where a Lewis acid meets a base such as NH3 or H2O, the barrier from their complex can be higher by 100 kJ/mol or more.", "search": "It's the lowest found in 32 tries with the learned potential OrbMol-v2, refined in PBE0-D3(BJ). Only the potential's own saddle, which lies close by, was followed downhill to both sides.", "check_against_measurements": "This kind of step is unchecked, as the check had no such case. A check on 9 measured activation energies (of β-hydride elimination from alkyls of B, Al and Ga, and of the decay of SiH4, Si2H6 and GeH4) missed its marks, as only 5 gave a saddle in PBE0. With ωB97M-V added for such saddles, 9 of the same cases give one, and ωB97M-V is off by a mean of 10 kJ/mol (6.3%), and most on Si2H6, whose saddle lies under its products. Its changes between like molecules are 83% off, and too few are clear for a verdict.", "from_the_separate_reactants_to_the_saddle_without_tunnelling": {"enthalpy_at_298_K_kJ_per_mol": {"ωB97M-V": 58.9, "PBE0-D3(BJ)": 62.7, "r²SCAN-D4": 43.4, "ωB97M(2)": 65.5, "CCSD(T)": 72.0}, "agreement": "The 5 values agree on its sign. They span 29 kJ/mol, or 49% of ωB97M-V's.", "its_parts_kJ_per_mol": {"ωB97M-V electronic energy": 51.5, "spin–orbit shift": 0.0, "PBE0-D3(BJ) zero-point energy": 13.1, "heating to 298 K": -5.6}, "PBE0-D3(BJ)_entropy_at_298_K_J_per_mol_K": -147, "ωB97M-V_Gibbs_energy_at_1_bar_kJ_per_mol": {"298 K": 103, "500 K": 133, "700 K": 163}, "D3(BJ)_dispersion's_part_of_PBE0's_value_kJ_per_mol": -7.7}, "saddle_in_PBE0-D3(BJ)": {"imaginary_wavenumber_cm⁻¹": 127, "breaking": [{"bond": "F–H", "length_Å": 1.982, "order": 0.02}, {"bond": "P–N", "length_Å": 2.371, "order": 0.27}], "forming": [{"bond": "N–H", "length_Å": 1.011, "order": 0.83}, {"bond": "P–F", "length_Å": 1.795, "order": 0.45}], "moving_hydrogen's_intrinsic_charge_e": 0.33, "centre's_intrinsic_charge_e": 1.01, "atoms_Å": "P 0.000 0.000 0.000; C -2.368 -0.433 1.437; N -1.369 0.466 0.903; C -1.332 1.694 1.671; H -2.510 -1.298 0.801; H -3.316 0.110 1.521; H -2.100 -0.793 2.439; H -1.286 1.463 2.742; H -2.231 2.297 1.501; H -0.460 2.290 1.417; C -2.342 -0.445 -2.295; N -0.939 -0.720 -2.054; C -0.083 -0.388 -3.173; H -2.473 0.611 -2.524; H -2.919 -0.677 -1.400; H -2.741 -1.029 -3.134; H -0.380 -0.902 -4.095; H -0.122 0.686 -3.352; H 0.946 -0.655 -2.935; C 1.491 1.941 -1.138; N 0.160 1.568 -0.742; C -0.853 2.484 -1.185; H 1.585 2.062 -2.226; H 1.793 2.891 -0.676; H 2.192 1.170 -0.813; H -1.838 2.108 -0.912; H -0.820 2.635 -2.273; H -0.732 3.474 -0.723; F -0.527 -1.707 0.182; H -0.820 -1.686 -1.778"}}, "rates": {"method": "Transition-state theory for this one path, with no tunnelling or recrossing, for a free precursor molecule in 100 Pa of the co-reactant. It's capped where the step or its reverse would outrun the collisions of hard spheres 5 Å across. Where the two bind by over about 90 kJ/mol, most of the precursor can be held as their complex, and reacts more slowly than this. It's the forward rate alone, in the high-pressure limit, so a small molecule at a reactor's pressure can be far slower, and a surface far faster. The rates aren't checked against measurements, and an error of 10 kJ/mol changes one 8-fold at 300 °C. The methods share their entropies, whose error can be tenfold too, and isn't in the spread.", "200 °C": {"log10_of_the_rate_per_s": {"ωB97M-V": -4.2, "PBE0-D3(BJ)": -4.6, "r²SCAN-D4": -2.5, "ωB97M(2)": -4.9, "CCSD(T)": -5.6}, "spread_across_methods_in_powers_of_ten": 3.2, "in_ωB97M-V": {"set_by": "the saddle", "ΔH_kJ_per_mol": 58, "log10_of_the_prefactor_of_exp(−ΔH/RT)_per_s": 2.2}}, "300 °C": {"log10_of_the_rate_per_s": {"ωB97M-V": -3.0, "PBE0-D3(BJ)": -3.4, "r²SCAN-D4": -1.6, "ωB97M(2)": -3.6, "CCSD(T)": -4.2}, "spread_across_methods_in_powers_of_ten": 2.6, "in_ωB97M-V": {"set_by": "the saddle", "ΔH_kJ_per_mol": 57, "log10_of_the_prefactor_of_exp(−ΔH/RT)_per_s": 2.2}}, "400 °C": {"log10_of_the_rate_per_s": {"ωB97M-V": -2.2, "PBE0-D3(BJ)": -2.5, "r²SCAN-D4": -1.0, "ωB97M(2)": -2.7, "CCSD(T)": -3.2}, "spread_across_methods_in_powers_of_ten": 2.2, "in_ωB97M-V": {"set_by": "the saddle", "ΔH_kJ_per_mol": 57, "log10_of_the_prefactor_of_exp(−ΔH/RT)_per_s": 2.3}}}, "species": [{"species": "P(NMe2)3", "name": "tris(dimethylamino)phosphine", "formula": "C6H18N3P", "spin": "singlet", "starts_relaxed": {"by the learned potential": 32, "by DFT, until clearly higher": 1}, "in_PBE0-D3(BJ)": {"bonds_to_the_centre": [{"ligand": "NMe2", "count": 1, "distances_Å": {"P–N": 1.734}, "bond_order": 0.83, "relaxed_force_constant_N_per_m": 336, "ligand's_intrinsic_charge_e": -0.31}, {"ligand": "NMe2", "count": 2, "distances_Å": {"P–N": 1.694}, "bond_order": 0.91, "relaxed_force_constant_N_per_m": 362, "ligand's_intrinsic_charge_e": -0.3}], "angles_degrees": {"N–P–N": [97, 98, 111]}, "centre's_charge_e": {"intrinsic": 0.92, "Bader": 2.1}, "dipole_moment_D": 1.17, "highest_filled_level_eV": -5.7, "orbital_gap_eV": 5.45, "zero_point_energy_kJ_per_mol": 655.1, "entropy_at_298_K_J_per_mol_K": 480, "strongest_harmonic_infrared_bands_[cm⁻¹,km/mol]": [[984, 192], [992, 196], [2970, 227], [2983, 168], [3033, 197]], "atoms_Å": "P 0.000 0.000 0.000; C -2.068 -1.007 1.376; N -1.380 0.220 1.026; C -1.124 1.013 2.213; H -2.280 -1.593 0.484; H -3.016 -0.761 1.862; H -1.489 -1.636 2.069; H -0.497 0.486 2.948; H -2.075 1.253 2.696; H -0.627 1.944 1.949; C -2.035 -0.252 -1.886; N -0.806 -0.727 -1.301; C -0.034 -1.582 -2.165; H -1.858 0.370 -2.774; H -2.591 0.333 -1.155; H -2.660 -1.098 -2.193; H -0.605 -2.479 -2.433; H 0.255 -1.081 -3.100; H 0.877 -1.896 -1.653; C 1.641 2.005 -0.688; N 0.298 1.637 -0.322; C -0.703 2.601 -0.706; H 1.757 2.140 -1.773; H 1.929 2.946 -0.204; H 2.335 1.228 -0.366; H -1.680 2.285 -0.343; H -0.757 2.730 -1.796; H -0.475 3.579 -0.268"}}, {"species": "HF", "name": "hydrogen fluoride", "formula": "HF", "smiles": "F", "spin": "singlet"}, {"species": "PF(NMe2)2", "name": "bis(dimethylamino)fluorophosphine", "formula": "C4H12FN2P", "spin": "singlet", "starts_relaxed": {"by the learned potential": 32, "by DFT, until clearly higher": 2}, "in_PBE0-D3(BJ)": {"bonds_to_the_centre": [{"ligand": "F", "count": 1, "distances_Å": {"P–F": 1.624}, "bond_order": 0.63, "relaxed_force_constant_N_per_m": 377, "ligand's_intrinsic_charge_e": -0.54}, {"ligand": "NMe2", "count": 1, "distances_Å": {"P–N": 1.661}, "bond_order": 1.02, "relaxed_force_constant_N_per_m": 462, "ligand's_intrinsic_charge_e": -0.25}, {"ligand": "NMe2", "count": 1, "distances_Å": {"P–N": 1.718}, "bond_order": 0.86, "relaxed_force_constant_N_per_m": 351, "ligand's_intrinsic_charge_e": -0.3}], "angles_degrees": {"F–P–N": [95, 104], "N–P–N": [99]}, "centre's_charge_e": {"intrinsic": 1.1, "Bader": 2.18}, "dipole_moment_D": 2.19, "highest_filled_level_eV": -6.1, "orbital_gap_eV": 5.86, "zero_point_energy_kJ_per_mol": 444.6, "entropy_at_298_K_J_per_mol_K": 424, "strongest_harmonic_infrared_bands_[cm⁻¹,km/mol]": [[755, 139], [986, 179], [1016, 94], [2978, 188], [3013, 142]], "atoms_Å": "P 0.000 0.000 0.000; F -1.462 0.485 -0.514; C -0.486 -2.483 -1.088; N -0.105 -1.657 0.034; C -0.126 -2.322 1.315; H -1.493 -2.893 -0.951; H -0.467 -1.889 -2.000; H 0.209 -3.322 -1.201; H 0.149 -1.617 2.100; H 0.589 -3.152 1.331; H -1.119 -2.725 1.544; C 2.112 -0.311 -1.594; N 0.755 0.195 -1.531; C 0.648 1.517 -2.119; H 2.165 -1.309 -1.161; H 2.835 0.332 -1.071; H 2.421 -0.377 -2.641; H -0.382 1.865 -2.085; H 1.289 2.259 -1.619; H 0.953 1.466 -3.167"}}, {"species": "HNMe2", "name": "dimethylamine", "formula": "C2H7N", "smiles": "CNC", "spin": "singlet"}], "run_times": ["search over shapes, conformers and spins, with the learned potential OrbMol-v2, 4 runs (2 to 28 atoms): 10 to 97 s each on 4 vCPUs (AMD EPYC).", "PBE0-D3(BJ) relaxations and vibrations, in the DFT code (28 atoms): 115 s on 16 vCPUs (AMD EPYC).", "single points in four functionals, with PBE0's charges and bond orders, in the DFT code, 2 runs (28 to 30 atoms): 91 to 127 s each on 16 vCPUs (AMD EPYC).", "PBE0-D3(BJ) relaxations and vibrations, in the DFT code, 2 runs (2 to 10 atoms): 4 to 17 s each on 4 vCPUs (AMD EPYC).", "single points in four functionals, with PBE0's charges and bond orders, in the DFT code, 2 runs (2 to 10 atoms): 9 to 28 s each on 4 vCPUs (AMD EPYC).", "PBE0-D3(BJ) relaxations and vibrations, in the DFT code (20 atoms): 117 s on 8 vCPUs (AMD EPYC).", "single points in four functionals, with PBE0's charges and bond orders, in the DFT code (20 atoms): 93 s on 8 vCPUs (AMD EPYC).", "CCSD(T) in a triple-zeta basis, and MP2 in a quadruple-zeta one, in the DFT code (28 atoms): 28 s on one H200.", "CCSD(T) in a triple-zeta basis, and MP2 in a quadruple-zeta one, in the DFT code (2 atoms): 3 s on 4 vCPUs (AMD EPYC).", "CCSD(T) in a triple-zeta basis, and MP2 in a quadruple-zeta one, in the DFT code (20 atoms): 432 s on 16 vCPUs (AMD EPYC).", "CCSD(T) in a triple-zeta basis, and MP2 in a quadruple-zeta one, in the DFT code (10 atoms): 11 s on 8 vCPUs (AMD EPYC).", "search for the saddle point, with the learned potential OrbMol-v2 (30 atoms): 699 s on 4 vCPUs (AMD EPYC).", "PBE0-D3(BJ) saddle search and vibrations, in the DFT code (30 atoms): 116 s on 16 vCPUs (AMD EPYC).", "CCSD(T) in a triple-zeta basis, and MP2 in a quadruple-zeta one, in the DFT code (30 atoms): 45 s on one H100."]}